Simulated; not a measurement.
{"material": "amorphous Ta₇₃La₂₇ oxide", "nominal_atomic_percent": {"La": 8.36, "O": 69.04, "Ta": 22.6}, "how_its_cells_were_made": "The learned potential PET-MAD-S 1.6 cooled 6 melts of about 98 atoms (starting temperature 4300 to 4500 K) at 94 to 99 K/ps, with its pressure corrected to DFT's, to 45% of their starting temperature, and then to 300 K in a few ps. VASP, in r²SCAN+rVV10 without spin, then relaxed each glass's atoms and volume at 0 K. Springs kept the hot anions from pairing. So fast a quench leaves more disorder than a real glass has, and the composition may really crystallise or unmix.", "cells": 6, "density": {"method": "The volume that VASP's r²SCAN+rVV10 gave after the learned potential's quench.", "known_error": "It was 4% from the measured density (root mean square) in 45 oxide glasses and dense films.", "g_per_cm3": 7.25}, "thermal_conductivity": {"method": "Calculated by the harmonic theory of Allen and Feldman, in r²SCAN+rVV10 without spin, by our plane-wave PAW DFT code. That relaxed each cell's atoms again at its volume, to 0.003 eV/Å, and found its force constants by perturbation theory, at 500 eV and Γ. They were interpolated to 4×4×4 wavevectors, with the long-ranged forces of the Born charges. A mode's diffusivity sums its couplings to the others by the heat flux, and we gave that sum's delta function a Gaussian's standard deviation of 0.99 to 1.1 meV, which is four spacings of the lower half of the modes. The modes have Bose–Einstein statistics, and the structure is frozen at every temperature. Anharmonicity, the long free paths of sound waves, any electrons' heat and a film's interfaces are left out.", "known_error": "It usually reads low, and it failed its check on films. For about 55 bulk oxide glasses at room temperature, it gave a median 0.8 of the measured value, and 0.65 to 1.1 for eight in ten. About a quarter of those were measured as diffusivities, which we multiplied by our own heat capacities. For 19 oxide and nitride films the median was 0.8 too, but that range was 0.5 to 1.6, and it predicted the changes between one laboratory's films no better than assuming none. In–Zn and In–Ga–Zn oxides read 0.45 to 0.75, and no oxide of Hf or Zr could be checked. Other temperatures are nearly unchecked, and the cold values can be much lower still, as Si₃N₄'s was at 100 K.", "numerical_tests": "In tests on three to fourteen oxide cells each, other k-points, a higher cutoff or HSE06 moved the value at 300 K by under 2%. Twice the atoms moved Al₂O₃'s by 2%, and SiO₂'s by −1 ± 8%. VASP's force constants, with our own sum, agreed within 3% in two cells.", "cautions": ["Some of these results are doubtful; see the notes after them."], "at_300_k_w_per_m_k": 0.635, "its_standard_error_over_the_cells": 0.02, "by_cell_at_300_k_w_per_m_k": {"1": 0.609, "2": 0.652, "3": 0.654, "4": 0.605, "5": 0.691, "6": 0.596}, "thermal_diffusivity_at_300_k_mm2_per_s": 0.295, "by_temperature_w_per_m_k": {"100 K": 0.343, "150 K": 0.452, "200 K": 0.532, "250 K": 0.591, "300 K": 0.635, "400 K": 0.691, "500 K": 0.724, "600 K": 0.744}, "notes_on_the_results": {"cautions": ["In cells 2, 3 and 5, some interpolated modes away from Γ are imaginary, and are left out."]}}, "minimum_thermal_conductivity": {"method": "Cahill and Pohl's formula, for comparison, with the speeds of sound from Voigt's averages of VASP's r²SCAN+rVV10 elastic constants. For those a learned potential proposed how the ions follow a strain.", "known_error": "For about 75 oxides and nitrides, the value at 300 K was a median 1.0 times the measured one, and 0.7 to 1.6 for eight in ten. Such cells' Young's moduli average about a fifth under the measured ones, so the speeds are probably a tenth low.", "longitudinal_and_transverse_speeds_km_per_s": [3.89, 2.09], "at_300_k_w_per_m_k": 0.71, "at_high_temperature_w_per_m_k": 0.75}, "thermodynamics": {"method": "Our harmonic sums over the same r²SCAN+rVV10 modes of our DFT code, at constant volume.", "known_error": "They weren't checked against measurements. They leave out anharmonicity, expansion, the glass transition and the configurational entropy.", "heat_capacity_j_per_g_k": {"100 K": 0.137, "150 K": 0.195, "200 K": 0.239, "250 K": 0.272, "300 K": 0.297, "400 K": 0.33, "500 K": 0.349, "600 K": 0.36}, "vibrational_entropy_at_300_k_j_per_k_and_mole_of_atoms": 21.8, "zero_point_energy_mev_per_atom": 67.4}, "vibrations": {"method": "Our sums over the same harmonic r²SCAN+rVV10 modes and Allen–Feldman diffusivities of our DFT code, with the cells pooled. A participation ratio is 1 where all atoms share a mode's energy equally.", "known_error": "They weren't checked against measurements. In four cells of various glasses, VASP's wavenumbers agreed within about 5 cm⁻¹ (root mean square). So small a cell describes the lowest band poorly, and overstates a localised mode's participation ratio.", "columns": ["per cent of the modes", "their mean diffusivity in mm²/s", "per cent of the conductivity at 300 K", "their mean participation ratio at Γ", "per cent of the infrared intensity at Γ, by the Born charges of every cell"], "by_wavenumber_per_cm": {"0 to 100": [13.0, 0.467, 26.9, 0.25, 1.1], "100 to 200": [19.6, 0.295, 24.9, 0.33, 5.9], "200 to 300": [15.9, 0.246, 15.5, 0.37, 14.5], "300 to 400": [13.8, 0.27, 13.3, 0.32, 16.1], "400 to 500": [10.7, 0.212, 7.0, 0.23, 12.0], "500 to 600": [7.2, 0.196, 3.6, 0.17, 15.3], "600 to 700": [7.7, 0.272, 4.4, 0.2, 19.7], "700 to 800": [4.8, 0.323, 2.6, 0.2, 10.0], "800 to 900": [4.9, 0.216, 1.4, 0.16, 3.9], "900 to 1000": [2.4, 0.086, 0.2, 0.09, 1.5], "1000 to 1100": [0.1, 0.005, 0.0, 0.04, 0.0]}}, "dielectric_response": {"method": "Perturbation theory in r²SCAN+rVV10 by our DFT code, on a shifted 2×2×2 mesh, with the ions' part from the harmonic modes at Γ. One soft mode can dominate that part in a cell, so these are medians over every cell.", "known_error": "These weren't themselves checked against measurements. In 356 oxide cells both constants were a median 2% above those of a method in VASP, whose static constant erred by about 25% against measured oxides. That one was 1.6 to 1.8 times too high for five of nine films with much La or Zr, and only 0.4 to 0.6 of the four highest measured constants, those of Nb₂O₅, SrTa₂O₆, LaLuO₃ and a bismuth borate.", "electronic_dielectric_constant": 4.12, "static_dielectric_constant": 19.1, "mean_born_charges_e": {"La": 4.43, "O": -2.41, "Ta": 5.71}}, "run_times": ["r²SCAN+rVV10 relaxation, perturbation theory with a field and Allen–Feldman sums in our DFT code, 6 runs (97 to 103 atoms): 577 to 670 s each on 16 vCPUs (AMD EPYC)."]}